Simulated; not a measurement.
{"material": "amorphous SiO₂/largely crystalline HfO₂ with an oxide layer of Sm", "family": "dipole layers between amorphous silica and largely crystalline hafnia", "design": {"dopant": "Sm", "codopant": null, "share": 50}, "added_cations_1e14_per_cm2": {"Sm": 7.26}, "method": "Learned potentials made this structure. NEP89 quenched the two films, and PET-MAD relaxed them, and then, with every mass set to 25 u, melted the middle of the stack at 5000 K, held it at 3200 K for 4.5 ps, cooled it to 1400 K in 9 ps and then to 100 K, and relaxed it. r²SCAN in our DFT code at 500 eV (PAW, Γ point, dipole correction) then relaxed it for up to 12 steps, towards 0.12 eV/Å. Atoms tagged 0 stayed where the potentials put them, and those tagged 2 moved as one body. The undoped stacks' and crystalline oxides' values were calculated beforehand in our DFT code, with the same PAW files. A threshold shift is the vacuum step of a blank, which is the same stack with a layer of HfO₂, less this stack's. The learned potential is poor for open 4f shells, so it melted Y in place of Sm, and only the DFT relaxation tells the two apart. There Sm is trivalent, with its 4f electrons held in the core, so their levels are left out of the gap.", "check_against_measurements": "This method missed its check: for six elements, differences between mean shifts were 0.32 V off, where 0.25 was allowed and predicting no change gives 0.44. That supports a large change's direction, and not its size. The other quantities are unchecked. No measured shift was compared for Sm.", "limits": "There is no silicon channel, gate metal or fixed charge, and the layer was put at the interface by hand. The potentials have no explicit long-range electrostatics. PET-MAD's energies favour large dipoles more than r²SCAN's do, so it probably exaggerates differences between layers. The slab's free faces can set its gap. The melt's height is fixed by an assumed volume for each oxide, which the added thickness mostly repeats.", "note": "This is one small glass. Its step scatters from glass to glass by 0.6 to 1.2 V, depending on the layer, so only the mean of many is a prediction. A state's shares are as our DFT code divides it among the atoms, and another division would give other shares.", "caution": "Some of these results are doubtful; see the notes after them.", "zero_of_the_shifts": "The blank only adds HfO₂ to HfO₂, which should shift nothing, yet its vacuum step lies 0.26 ± 0.05 V from that of the stack with no layer, for an unknown cause. So the zero of these shifts is unsure by about that much, and those from the blank were mostly more negative than the measured ones.", "threshold_shift_of_all_cells_V": {"mean": -0.612, "standard_error": 0.08, "cells": 127, "mean_from_the_stack_with_no_layer": -0.344}, "r2SCAN": {"vacuum_step_hafnia_less_silica_eV": -1.859, "slab_gap_eV": 2.822, "highest_filled_state_shares": {"O": 0.94, "Si": 0.02, "Hf": 0.0, "Sm": 0.04}, "lowest_empty_state_shares": {"O": 0.45, "Si": 0.0, "Hf": 0.55, "Sm": 0.0}, "threshold_shift_V": 0.068, "largest_force_left_eV_per_angstrom": 0.361, "dopants": {"Sm": {"effective_coordination_number": 5.58, "oxygen_bond_angstrom": 2.347, "share_of_its_oxygens_on_Si": 0.62, "share_of_its_oxygens_on_Hf": 0.59}}, "Si_O_Si_bridges": 37, "oxygens_on_one_Si": 21, "O_O_bonds": 0}, "structure_from_the_learned_potentials": {"cell_angstrom": [10.5, 10.5, 29.0], "elements": "O O Si O Si O Si O O O O Si O Si O O Si O O O O O O Si O O O O Si O O O Si Si Si O O Si O O Si O Si O O Si Si O O Si O Si Si O Si Si O O O O O O O O O O O Si O O Si Si Hf O O Hf O Hf Hf O O O O O O Hf O Hf O O O O O Hf Hf O Hf Hf O O Hf Hf O O Hf Hf Hf O O Hf O Hf O O O O O O Hf Hf O O O Hf O Hf O O O O O O O O O O O O Hf O O O Hf Hf O Sm O O O O O Sm O Sm Sm Sm O O O O Sm O Sm Sm", "tags": "11100011000100101010111111001111011110100100110001010000101110011011010122222211221222221121222212211121121121211122221212121121112111112112112111111111111111111111", "positions_angstrom": [[4.797, 9.862, 11.784], [3.116, 5.694, 9.758], [2.282, 6.766, 10.727], [10.055, 2.446, 8.864], [4.059, 4.326, 5.914], [10.076, 6.903, 7.706], [4.366, 4.785, 14.653], [6.99, 0.895, 12.292], [9.13, 8.247, 5.827], [6.52, 6.773, 7.669], [8.006, 0.011, 5.759], [3.864, 0.663, 11.946], [5.602, 4.932, 5.848], [1.937, 6.441, 5.606], [1.28, 7.406, 9.613], [5.473, 0.71, 6.497], [4.835, 8.314, 11.238], [7.048, 4.171, 7.901], [8.046, 8.104, 12.387], [9.766, 10.467, 7.612], [8.813, 0.684, 10.2], [5.549, 8.14, 9.784], [3.473, 1.141, 10.454], [3.669, 2.021, 9.141], [2.463, 3.162, 9.241], [8.766, 5.933, 11.274], [3.003, 5.303, 5.068], [2.064, 6.485, 7.231], [8.125, 1.681, 11.344], [2.985, 0.969, 15.431], [5.119, 2.681, 9.01], [5.544, 7.476, 12.411], [3.913, 1.186, 6.341], [8.902, 7.531, 11.084], [6.414, 3.681, 9.378], [4.671, 1.797, 12.806], [3.275, 7.971, 11.089], [9.46, 9.825, 6.122], [5.932, 4.933, 10.227], [7.665, 1.368, 7.954], [1.809, 9.397, 5.864], [8.139, 7.891, 9.634], [6.841, 5.403, 6.846], [6.835, 9.361, 7.873], [10.282, 8.285, 11.458], [0.69, 3.341, 9.541], [6.793, 7.977, 8.728], [0.389, 10.054, 5.338], [3.007, 0.001, 5.631], [1.906, 0.86, 14.205], [3.948, 2.685, 5.622], [2.524, 4.803, 8.588], [1.074, 7.456, 8.067], [0.328, 6.162, 5.301], [9.141, 1.09, 8.628], [9.542, 6.713, 6.179], [2.483, 0.401, 12.768], [3.537, 4.511, 7.395], [0.897, 10.174, 14.784], [5.688, 1.429, 17.094], [0.693, 3.326, 11.082], [3.166, 1.264, 7.786], [1.465, 8.93, 7.426], [0.881, 4.683, 8.613], [8.475, 2.416, 16.842], [2.218, 7.992, 5.102], [7.395, 2.832, 10.401], [6.049, 1.345, 13.572], [8.254, 5.712, 6.066], [1.681, 6.054, 11.995], [6.946, 0.243, 7.003], [9.861, 6.109, 15.182], [9.867, 8.851, 23.494], [2.863, 2.354, 21.926], [8.112, 4.758, 23.921], [8.116, 0.944, 22.406], [9.861, 2.356, 21.923], [4.614, 0.944, 22.409], [6.614, 3.157, 16.502], [5.611, 0.077, 14.548], [2.864, 7.602, 21.909], [1.115, 9.996, 23.926], [6.447, 6.867, 18.935], [8.118, 10.0, 23.927], [9.865, 5.075, 22.107], [6.366, 8.853, 23.498], [6.364, 10.329, 22.117], [1.117, 6.19, 22.389], [3.142, 0.18, 17.958], [5.999, 9.934, 18.48], [4.612, 10.0, 23.932], [1.424, 5.758, 20.205], [9.87, 7.602, 21.907], [2.866, 3.607, 23.507], [6.364, 3.611, 23.502], [8.113, 2.314, 23.878], [5.137, 5.19, 18.533], [9.863, 3.608, 23.505], [9.866, 10.329, 22.111], [6.598, 5.187, 16.954], [2.872, 10.451, 19.866], [0.334, 5.613, 18.245], [4.616, 2.312, 23.883], [4.419, 6.026, 20.312], [6.246, 8.529, 19.912], [1.115, 0.943, 22.405], [2.038, 3.551, 20.188], [1.502, 8.943, 20.158], [1.115, 7.554, 23.865], [9.996, 8.627, 19.663], [1.115, 4.752, 23.923], [2.536, 6.944, 16.235], [9.925, 4.828, 14.246], [4.158, 8.801, 19.962], [6.365, 5.076, 22.101], [8.118, 7.56, 23.86], [6.36, 2.355, 21.922], [2.867, 5.072, 22.109], [2.848, 7.268, 19.643], [8.116, 6.193, 22.387], [8.649, 10.145, 14.337], [4.616, 4.756, 23.923], [3.78, 6.549, 17.894], [2.865, 8.851, 23.497], [3.956, 6.3, 15.083], [4.942, 10.048, 16.535], [1.111, 2.309, 23.88], [3.113, 8.9, 16.229], [1.406, 1.414, 20.186], [6.876, 2.35, 14.56], [6.367, 7.605, 21.908], [3.372, 3.769, 18.886], [6.156, 3.38, 18.667], [10.379, 9.96, 18.149], [0.363, 3.703, 19.049], [9.37, 6.948, 18.885], [4.619, 7.559, 23.86], [8.011, 1.283, 19.921], [6.194, 1.427, 19.182], [2.865, 10.327, 22.113], [1.638, 5.086, 16.784], [9.494, 5.64, 16.71], [4.616, 6.191, 22.388], [1.498, 10.269, 16.808], [1.004, 2.211, 14.216], [2.472, 3.1, 16.229], [2.95, 4.072, 14.203], [6.209, 8.543, 16.164], [0.705, 7.096, 15.084], [9.091, 2.255, 12.487], [4.56, 1.029, 20.328], [10.072, 8.669, 13.54], [0.901, 1.641, 17.011], [6.86, 8.787, 13.996], [1.055, 4.248, 12.94], [6.753, 5.627, 12.051], [5.668, 4.752, 13.746], [8.144, 9.038, 20.16], [8.636, 7.207, 14.919], [4.592, 3.879, 16.085], [7.669, 6.997, 17.07], [1.396, 7.407, 18.078], [9.186, 1.713, 14.579], [9.789, 1.76, 18.57]]}, "structure_after_r2SCAN": {"cell_angstrom": [10.5, 10.5, 29.0], "elements": "O O Si O Si O Si O O O O Si O Si O O Si O O O O O O Si O O O O Si O O O Si Si Si O O Si O O Si O Si O O Si Si O O Si O Si Si O Si Si O O O O O O O O O O O Si O O Si Si Hf O O Hf O Hf Hf O O O O O O Hf O Hf O O O O O Hf Hf O Hf Hf O O Hf Hf O O Hf Hf Hf O O Hf O Hf O O O O O O Hf Hf O O O Hf O Hf O O O O O O O O O O O O Hf O O O Hf Hf O Sm O O O O O Sm O Sm Sm Sm O O O O Sm O Sm Sm", "tags": "11100011000100101010111111001111011110100100110001010000101110011011010122222211221222221121222212211121121121211122221212121121112111112112112111111111111111111111", "positions_angstrom": [[4.787, 9.772, 11.892], [3.125, 5.675, 9.774], [2.292, 6.782, 10.695], [10.055, 2.446, 8.864], [4.059, 4.326, 5.914], [10.076, 6.903, 7.706], [4.058, 5.064, 14.665], [6.926, 0.904, 12.161], [9.13, 8.247, 5.827], [6.52, 6.773, 7.669], [8.006, 0.011, 5.759], [3.836, 0.615, 11.825], [5.602, 4.932, 5.848], [1.937, 6.441, 5.606], [1.232, 7.343, 9.61], [5.473, 0.71, 6.497], [4.806, 8.242, 11.193], [7.048, 4.171, 7.901], [7.902, 8.054, 12.113], [9.766, 10.467, 7.612], [8.818, 0.66, 10.186], [5.575, 8.194, 9.776], [3.527, 0.935, 10.286], [3.687, 2.017, 9.126], [2.468, 3.14, 9.262], [9.088, 5.969, 11.294], [3.003, 5.303, 5.068], [2.064, 6.485, 7.231], [8.117, 1.691, 11.275], [2.848, 1.091, 15.185], [5.083, 2.797, 9.083], [5.439, 7.295, 12.316], [3.913, 1.186, 6.341], [8.945, 7.547, 10.922], [6.435, 3.746, 9.403], [4.61, 1.906, 12.478], [3.249, 8.045, 10.928], [9.46, 9.825, 6.122], [6.132, 5.007, 10.333], [7.665, 1.368, 7.954], [1.809, 9.397, 5.864], [8.184, 7.776, 9.492], [6.841, 5.403, 6.846], [6.835, 9.361, 7.873], [10.203, 8.477, 11.259], [0.705, 3.332, 9.511], [6.793, 7.977, 8.728], [0.389, 10.054, 5.338], [3.007, 0.001, 5.631], [1.774, 1.007, 13.971], [3.948, 2.685, 5.622], [2.535, 4.796, 8.587], [1.074, 7.456, 8.067], [0.328, 6.162, 5.301], [9.141, 1.09, 8.628], [9.542, 6.713, 6.179], [2.427, 0.43, 12.603], [3.537, 4.511, 7.395], [0.671, 10.377, 14.514], [5.174, 1.847, 16.736], [0.704, 3.344, 11.05], [3.166, 1.264, 7.786], [1.465, 8.93, 7.426], [0.901, 4.659, 8.569], [7.968, 2.708, 16.714], [2.218, 7.992, 5.102], [7.423, 2.819, 10.318], [5.948, 1.524, 13.339], [8.254, 5.712, 6.066], [1.728, 6.191, 12.029], [6.946, 0.243, 7.003], [9.321, 6.185, 14.908], [9.414, 9.096, 23.145], [2.41, 2.599, 21.576], [7.659, 5.003, 23.572], [7.662, 1.189, 22.057], [9.408, 2.601, 21.573], [4.161, 1.189, 22.06], [6.238, 3.536, 16.094], [5.386, 0.374, 14.356], [2.41, 7.847, 21.56], [0.662, 10.241, 23.577], [5.91, 7.254, 18.652], [7.665, 10.245, 23.578], [9.412, 5.32, 21.757], [5.912, 9.098, 23.149], [5.91, 10.574, 21.768], [0.663, 6.435, 22.04], [2.565, 0.558, 17.648], [5.538, 10.281, 18.121], [4.158, 10.245, 23.582], [0.992, 5.994, 19.878], [9.417, 7.847, 21.557], [2.412, 3.852, 23.158], [5.911, 3.856, 23.153], [7.66, 2.559, 23.529], [4.783, 5.48, 18.148], [9.41, 3.854, 23.155], [9.413, 10.574, 21.761], [6.361, 5.51, 16.782], [2.43, 10.703, 19.539], [-0.09, 5.777, 17.953], [4.163, 2.557, 23.533], [3.933, 6.228, 19.976], [5.79, 8.913, 19.6], [0.662, 1.188, 22.055], [1.588, 3.795, 19.915], [1.078, 9.185, 19.794], [0.662, 7.799, 23.516], [9.584, 8.746, 19.384], [0.662, 4.997, 23.573], [2.098, 7.114, 15.94], [9.2, 4.849, 14.04], [3.697, 9.061, 19.598], [5.912, 5.321, 21.752], [7.664, 7.805, 23.511], [5.907, 2.6, 21.573], [2.414, 5.318, 21.759], [2.422, 7.493, 19.291], [7.662, 6.438, 22.038], [8.381, 10.238, 14.275], [4.163, 5.002, 23.574], [3.294, 6.785, 17.578], [2.411, 9.096, 23.148], [3.557, 6.598, 14.756], [4.504, 10.382, 16.193], [0.657, 2.554, 23.53], [2.616, 9.08, 16.04], [0.916, 1.606, 19.902], [6.755, 2.559, 14.268], [5.914, 7.85, 21.559], [2.855, 3.848, 18.578], [5.716, 3.716, 18.456], [9.849, 10.047, 17.814], [-0.059, 3.893, 18.764], [8.934, 7.042, 18.722], [4.165, 7.804, 23.511], [7.467, 1.487, 19.722], [5.721, 1.778, 18.837], [2.412, 10.572, 21.764], [1.229, 5.251, 16.522], [9.055, 5.843, 16.466], [4.162, 6.436, 22.038], [0.994, 10.354, 16.576], [0.915, 2.367, 13.979], [2.215, 3.166, 16.233], [2.799, 4.168, 14.171], [5.705, 8.809, 15.856], [0.25, 7.034, 14.722], [9.038, 2.309, 12.417], [4.119, 1.277, 19.987], [9.869, 8.817, 13.353], [0.29, 1.719, 16.573], [6.52, 8.974, 13.691], [0.672, 4.462, 12.862], [7.035, 5.594, 12.276], [5.572, 4.812, 14.162], [7.735, 9.275, 19.737], [8.163, 7.314, 14.616], [4.178, 4.458, 16.27], [7.312, 7.436, 16.866], [0.882, 7.623, 17.744], [9.084, 1.828, 14.613], [9.306, 1.931, 18.394]]}, "notes_on_the_results": {"known_limit": "Where our DFT code holds a lanthanide's 4f shell in the core, it uses pslibrary's PAW files with an added f projector. That projector was set by agreement with VASP, so a repeat in VASP isn't wholly independent. "}, "run_times": ["melt and quench of 2 cells with the learned potential PET-MAD, 64 runs (164 atoms): 2,172 to 5,386 s each on 4 vCPUs (AMD EPYC, Intel Xeon).", "r²SCAN relaxation in our DFT code, 128 runs (164 atoms): 154 to 1,190 s each on 16 vCPUs (AMD EPYC, Intel Xeon).", "HSE06 single point in our DFT code, 4 runs (164 atoms): 457 to 624 s each on 16 vCPUs (AMD EPYC)."]}